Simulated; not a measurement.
{"formula": "ZrVNi", "space_group": "Amm2", "property": "plasma frequency and Fermi velocity", "method": {"name": "r²SCAN", "program": "The DFT code and BoltzTraP2 26.3.1", "known_error": "In our tests on 28 metals, its plasma frequencies missed the measured ones by 13% in the median and were mostly too high, most of all in the magnets Fe and FeSn, at 1.7 and 2.6 times the measured."}, "notes": ["BoltzTraP2 interpolated the bands from 496 irreducible k-points. The sums over the Fermi surface are at 300 K, without spin–orbit coupling. The plasma frequency is Drude's, unscreened. All electrons are taken to have one mean free path λ, which isn't calculated. Correlations that make electrons heavier are left out.", "These are the figures of the magnetic order that is given, and can change much with that order.", "The remaining notes are on the crystal's structure and ground state.", "r²SCAN can give a metal moments that are too large, or that the real one lacks, and can choose the wrong order."], "structure": {"cell": {"a": 8.303, "b": 5.075, "c": 8.686}, "sites": [["Zr", "4c", 0.1991, 0, 0], ["Zr", "4c", 0.3181, 0, 0.3331], ["V", "2a", 0, 0, 0.4865], ["V", "2b", 0.5, 0, 0.8058], ["V", "4d", 0, 0.2485, 0.2467], ["Ni", "4c", 0.2538, 0, 0.6616], ["Ni", "4e", 0.5, 0.2473, 0.0616]], "relaxed_in": "r²SCAN", "starting_structure": "a calculated one from the Alexandria database"}, "values": {"plasma_frequency_eV": 1.94, "rms_fermi_velocity_1e5_m_per_s": 1.47, "resistivity_times_mean_free_path_1e-16_ohm_m2": 21.4, "lowest_plasma_frequency_eV": 1.76, "highest_plasma_frequency_eV": 2.1, "resistivity_times_mean_free_path_along_best_axis_1e-16_ohm_m2": 18.2, "resistivity_times_mean_free_path_along_worst_axis_1e-16_ohm_m2": 26.8, "spin_polarisation_of_current_percent": -30}, "ground_state": {"method": "r²SCAN", "program": "dft", "energy_above_hull_meV_per_atom": 77, "magnetic_order": "ferrimagnetic"}, "notes_on_the_results": {"notes": ["The plasma frequency is 2.10 eV along b, 1.94 along c and 1.76 along a, with a root mean square of 1.94.", "The resistivity times λ is 18.2 × 10⁻¹⁶ Ω m² along b, 20.8 along c and 26.8 along a, with a harmonic mean of 21.4.", "The mean plasma frequency is 1.15 eV for the majority spin and 1.57 eV for the minority spin, which add in squares. In these sums the two spins have 0.49 and 0.53 states per eV and atom, with root-mean-square velocities of 1.26 and 1.64 × 10⁵ m/s. With one relaxation time, the current's spin polarisation is 30%, in favour of the minority spin."]}, "run_times": {"this_property": ["r²SCAN single point with band energies, 6 runs (12 atoms, 480 k-points, spin-polarised): from 30 s (bands at 78 k-points) to 86 s (bands at 248 k-points) on 16 vCPUs, summing to 6.4 min.", "BoltzTraP2, band interpolation and Boltzmann transport, 3 runs (12 atoms): from 8 s (18 bands, 78 irreducible k-points) to 11 s (19 bands, 496 irreducible k-points) on 4 vCPUs (AMD EPYC), summing to 28 s.", "Together these used 1.7 vCPU-hours."]}}